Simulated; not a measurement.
{"formula": "LiVSi2O6", "space_group": "P2_1/c", "property": "magnetic ordering temperature, exchange couplings and magnons", "method": {"name": "r²SCAN+U (U = 1 eV on V) fit to collinear orders' energies, with a classical Monte Carlo", "program": "The DFT code and UppASD 6.0.2", "known_error": "On oxides and fluorides with a U it was mostly too low, and came within a quarter of the measured ordering temperature for 7 of 9 in our first test but only 1 of 11 in a second, where it gave 0.1 to 2 times the measured one, and it was far too high for a ferromagnetic iodide."}, "notes": ["The couplings are from the energies of collinear orders, with the relaxed crystal held. 14 runs were made, in cells of up to 80 atoms. The k-meshes have 12 to 24 points.", "The magnons are from linear spin-wave theory without anisotropy.", "The Curie–Weiss temperature is much rougher than an ordering temperature, and can have the wrong sign where couplings compete.", "A coupling's neighbours are the number of such pairs that an atom of its first site has, on average.", "With the same couplings, quantum spins S would have mean-field and Curie–Weiss temperatures (S + 1)/S times as large as these classical ones.", "With a U the couplings and magnons may still be too strong. Classical spins order too low, which can hide that in the temperature.", "The remaining notes are on the crystal's structure and ground state.", "In our tests on oxides, the gap in r²SCAN with a U missed measured ones by 0.5 eV on average, and was about as often too wide as too narrow.", "r²SCAN+U can choose the wrong magnetic order, or give one to a crystal that really has none."], "values": {"neel_temperature_K": 21, "mean_field_temperature_K": 81, "curie_weiss_temperature_K": -76, "model_keeps_the_order": true, "magnon_bandwidth_meV": 21, "fastest_magnon_speed_km_per_s": 8.0, "slowest_magnon_speed_km_per_s": 2.6, "mean_spins_with_what_they_induce_μB": {"V": 2.0}, "chief_couplings": [{"pair": "V–V", "distance_Å": 3.1, "neighbours": 2, "spins": "opposed", "J_meV": -10.1}, {"pair": "V–V", "distance_Å": 5.28, "neighbours": 2, "spins": "parallel", "J_meV": -0.07}, {"pair": "V–V", "distance_Å": 5.34, "neighbours": 1, "spins": "opposed", "J_meV": 0.09}, {"pair": "V–V", "distance_Å": 5.41, "neighbours": 1, "spins": "opposed", "J_meV": -0.19}, {"pair": "V–V", "distance_Å": 6.4, "neighbours": 2, "spins": "parallel", "J_meV": 0.14}, {"pair": "V–V", "distance_Å": 6.5, "neighbours": 2, "spins": "parallel", "J_meV": 0.21}, {"pair": "V–V", "distance_Å": 6.63, "neighbours": 1, "spins": "opposed", "J_meV": 0.02}]}, "measured": ["Measured on LiV(SiO3)2 (C2/c): Néel temperature 24 K (by nuclear magnetic resonance, on a powder)."], "structure": {"cell": {"a": 9.31, "b": 8.609, "c": 5.281, "beta": 103.14}, "sites": [["Li", "4e", 0.2489, 0.0085, 0.0153], ["V", "4e", 0.2503, 0.6556, 0.018], ["Si", "4e", 0.0491, 0.16, 0.2652], ["Si", "4e", 0.4505, 0.1602, 0.7058], ["O", "4e", 0.1089, 0.2308, 0.0204], ["O", "4e", 0.1202, 0.5095, 0.8058], ["O", "4e", 0.1309, 0.6649, 0.3053], ["O", "4e", 0.369, 0.6632, 0.7268], ["O", "4e", 0.3736, 0.5037, 0.2341], ["O", "4e", 0.3954, 0.2215, 0.4068]], "relaxed_in": "r²SCAN+U (U = 1 eV on V)", "starting_structure": "a measured one from the Crystallography Open Database"}, "ground_state": {"method": "r²SCAN+U", "program": "dft", "energy_above_hull_meV_per_atom": 0, "magnetic_order": "antiferromagnetic"}, "notes_on_the_results": {"notes": ["They are fitted to E = −Σ J e·e over pairs of unit vectors, so a positive J favours parallel spins. There are 7 couplings, out to 6.6 Å, which take in those of longer bonds. The fit misses the energies by 0.01 meV per spin, where those energies span 21 meV per spin.", "All of one atom's couplings add up to: V +20.8 meV. In such a sum each counts as positive where it favours this order. In the model, parallel spins lie 20 meV per spin above this order, with the structure held.", "In the model this order is stable against every small turn, so no spiral, canting or other order lies lower."]}, "run_times": {"this_property": ["r²SCAN+U single point, 14 runs (spin-polarised): from 16 s (40 atoms, 24 k-points) to 41 s (80 atoms, 12 k-points) on 16 vCPUs (AMD EPYC), summing to 6.4 min.", "UppASD, classical Heisenberg Monte Carlo temperature scan with the model's ground state and spin waves (4 spins and 22 couplings per cell, supercells of some thousands of spins): 27 s on 16 vCPUs (AMD EPYC).", "Together these used 1.8 vCPU-hours."]}}